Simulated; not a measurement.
{"formula": "Sb2Te2Se", "space_group": "R-3m", "property": "Bader charges", "method": {"name": "r²SCAN+rVV10, with Bader's analysis of the density", "program": "our DFT code", "known_error": "In our tests on over 100 crystals, our DFT code's and VASP's mean charges of an element differed by 0.01 e in the median, and by about 0.3 e at most, in perchlorates, where our DFT code's match a calculation with all the electrons."}, "notes": ["A Bader charge is not an oxidation state: in a salt it's usually smaller, and in an alloy it also counts how the atoms share the space.", "Our own script averages the atoms' charges, and gives any maximum of the density on a bond between two like atoms of a non-metal or metalloid to those atoms.", "The values leave out spin–orbit coupling.", "The remaining notes are on the crystal's structure and ground state.", "The ground state's two gaps alone don't show whether spin–orbit coupling has inverted the bands.", "Without spin–orbit coupling, a narrow gap in r²SCAN+rVV10 of a compound of Sb, Te, Hg or Tl can be too wide as well as too narrow.", "With spin–orbit coupling a gap in r²SCAN+rVV10 is usually too narrow, unless the bands are inverted, so it needn't be nearer the real one than the gap without."], "caution": "The crystal's structure or ground state is in some doubt; see the notes after the results.", "structure": {"cell": {"a": 4.199, "c": 30.501}, "sites": [["Sb", "6c", 0, 0, 0.3919], ["Te", "6c", 0, 0, 0.218], ["Se", "3a", 0, 0, 0]], "relaxed_in": "r²SCAN+rVV10", "starting_structure": "a measured one from the Crystallography Open Database"}, "values": {"mean_charges_e": {"Sb": 0.74, "Te": -0.36, "Se": -0.75}, "mean_basin_volumes_Å3": {"Sb": 24.4, "Te": 39.2, "Se": 28.0}}, "ground_state": {"method": "r²SCAN+rVV10", "program": "our DFT code", "energy_above_hull_meV_per_atom": 0, "magnetic_order": "none"}, "notes_on_the_results": {"notes": ["The remaining notes are on the crystal's structure and ground state.", "Learned potentials relaxed some other structures of this formula and put them higher, and DFT didn't calculate them, so one may still be lower."]}, "run_times": {"this_property": ["Our DFT code, r²SCAN+rVV10 single point with Bader charges (5 atoms, 338 k-points): 29 s on 4 vCPUs (Intel Xeon)."]}}